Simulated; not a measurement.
{"formula": "Te2Se", "space_group": "P6_3mc", "property": "point defect", "of": {"defect": "F on Se's site"}, "method": {"name": "HSE06 supercell at one k-point, with the atoms held where r²SCAN+rVV10 left them after a search in PBEsol, and corrected for its size", "program": "VASP 6.6.1, with our DFT code for the band gap and the permittivities, and pydefect 0.10.1 for the correction"}, "notes": ["Charges from +1 to −1 were calculated, in a supercell of 48 atoms whose images lie 10.8 Å apart. There, at one mean-value k-point, away from Γ, VASP relaxed eleven defect structures with PBEsol, and then, with r²SCAN+rVV10, the best at each charge that the defect held. A relaxation stops, often at its first step in the second functional, once it is predicted to gain under 4 meV more in the first or 8 meV in the second, and that gain is counted. One that runs out of steps may have up to 50 meV left. The size correction (after Kumagai and Oba) uses a static permittivity of 18 to 194 by axis.", "Only the nearest neighbours are listed, so longer bonds may be left out.", "A shallow level's depth isn't the hybrid's own, since the model takes its mass and permittivity from the study in r²SCAN.", "The remaining notes are on the crystal's structure and ground state.", "Without spin–orbit coupling, a narrow gap in r²SCAN+rVV10 of a compound of Sb, Te, Hg or Tl can be too wide as well as too narrow.", "With spin–orbit coupling a gap in r²SCAN+rVV10 is usually too narrow, so it needn't be nearer the real one than the gap without."], "values": {"host_band_gap_eV": 0.8, "stable_charges": [1, 0], "transition_levels": [{"charges": "+1/0", "above_valence_band_eV": 0.8, "below_conduction_band_eV": 0.0, "kind": "shallow donor"}]}, "structure": {"cell": {"a": 4.07, "c": 12.738}, "sites": [["Te", "2a", 0, 0, 0], ["Te", "2b", "1/3", "2/3", 0.1472], ["Se", "2b", "1/3", "2/3", 0.7738]], "relaxed_in": "r²SCAN+rVV10", "starting_structure": "a calculated one from the Open Quantum Materials Database"}, "ground_state": {"method": "r²SCAN+rVV10", "program": "our DFT code", "energy_above_hull_meV_per_atom": 56, "magnetic_order": "none"}, "notes_on_the_results": {"notes": ["VASP then ran HSE06 on three of the defect's structures and on the perfect cell, with the atoms held. Those are the states that were stable in r²SCAN or might become so, and the hybrid hasn't tested any other charge. The valence-band top is the perfect cell's highest level, moved by r²SCAN's step from its k-point to the true top, and the gap of 0.8 eV is HSE06's by our DFT code. These values leave out spin–orbit coupling, which narrows the ground state's gap by 0.31 eV.", "As the Fermi level rises through the gap, the defect's charge goes from +1 to 0. (+1/0) is shallow: no deeper state of its electron was found, and a hydrogen-like model with a calculated band mass of 0.17 free-electron masses binds it by under 0.01 eV. No negative state was found to be stable in the gap (though the crossing (+1/−1) lies only 0.10 eV inside the conduction band).", "Counting from the valence-band top, the study from r²SCAN+rVV10's energies, in the same gap, has (+1/−1) at 0.77 eV.", "At a charge of +1, it has 3 Te at 2.52 Å, where Se had 3 Te at 2.85 Å, and lies 0.8 Å off the site.", "The remaining notes are on the crystal's structure and ground state.", "The crystal's relaxation began in space group Cmc2_1 with 6 atoms in the primitive cell, and ended within 0.03 Å of the higher symmetry of space group P6_3mc.", "The crystal lies 56 meV per atom above another structure of this formula, one from our own calculations in space group C2, whose strongest bonds, judged by their lengths, form chains."], "on_the_method": {"known_error": "Twenty donors' levels were 0.13 eV from measured ones on average, but the eight deeper than 0.1 eV were 0.3 off and the worst 1.2."}}, "run_times": {"this_property": ["Our DFT code, r²SCAN single point, 2 runs (6 atoms): 11 s (48 k-points) and 18 s (243 k-points) on 4 vCPUs (AMD EPYC).", "Our DFT code, r²SCAN single point with band energies, 4 runs (6 atoms, 128 k-points): from 14 s (bands at 10 k-points) to 35 s (bands at 147 k-points) on 4 vCPUs (AMD EPYC), summing to 93 s.", "Our DFT code, HSE06 single point with band energies (6 atoms, 96 k-points, bands at 9 k-points): 2.6 min on 16 vCPUs (AMD EPYC).", "Our DFT code, r²SCAN single point with band energies (6 atoms, 96 k-points, bands at 4 k-points): 12 s on 4 vCPUs (AMD EPYC).", "Our DFT code, r²SCAN DFPT Γ-point phonons, permittivity and Born charges with their ground state (6 atoms, 243 k-points, 784-point k-mesh for the density and further k-points of its own for the field's response): 1.7 min on 16 vCPUs (AMD EPYC).", "pydefect, finite-size charge corrections, 18 runs: 2 to 3 s each on 4 vCPUs (AMD EPYC), summing to 50 s.", "Its runs, timed or not, include those on the perfect crystal, and the semilocal search for the defect's structures."]}}